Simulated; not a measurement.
{"formula": "K4SrSi3O9", "space_group": "Ama2", "property": "piezoelectric response", "method": {"name": "r²SCAN, from the Berry phases and stresses of strained cells, the Born charges and the vibrations at Γ, at 0 K", "program": "dft", "known_error": "In our tests of r²SCAN on three crystals like wurtzite, d₃₃ was 2 to 20% from the measured one, and a soft crystal's coefficients, or those whose electrons' and atoms' parts largely cancel, can be much further off."}, "notes": ["The remaining notes are on the crystal's structure and ground state.", "The gap in r²SCAN is typically 20 to 30% too narrow, by our tests."], "values": {"largest_longitudinal_e_C_per_m2": null, "largest_longitudinal_d_pC_per_N": null, "largest_shear_d_pC_per_N": null, "size_of_hydrostatic_d_pC_per_N": null, "largest_longitudinal_g_mV_m_per_N": null, "largest_thickness_coupling_k2_percent": null, "largest_shear_thickness_coupling_k2_percent": null, "largest_clamped_film_e31f_C_per_m2": null, "largest_harvesting_figure_GPa": null, "e_C_per_m2": null, "d_pC_per_N": null}, "structure": {"cell": {"a": 10.999, "b": 7.945, "c": 11.919}, "sites": [["K", "4a", 0, 0, 0], ["K", "4a", 0, 0, 0.4441], ["K", "4b", 0.25, 0.0539, 0.6566], ["K", "4b", 0.25, 0.2234, 0.9491], ["Sr", "4b", 0.25, 0.4901, 0.7099], ["Si", "4b", 0.25, 0.2758, 0.4089], ["Si", "8c", 0.0311, 0.3057, 0.2305], ["O", "4a", 0, 0, 0.6847], ["O", "4b", 0.25, 0.074, 0.4192], ["O", "4b", 0.25, 0.378, 0.524], ["O", "8c", 0.0903, 0.2802, 0.778], ["O", "8c", 0.1027, 0.2134, 0.1314], ["O", "8c", 0.1289, 0.3385, 0.3362]], "relaxed_in": "r²SCAN", "starting_structure": "a calculated one from the Materials Project"}, "ground_state": {"method": "r²SCAN", "program": "dft", "energy_above_hull_meV_per_atom": 0, "magnetic_order": "none"}, "notes_on_the_results": {"notes": ["No reliable coefficients were found. A vibration at Γ is imaginary, at 28i cm⁻¹, so in r²SCAN the crystal would distort, unless zero-point motion or heat holds it. The response to a strain is given only at a minimum. That vibration's kinetic energy is 45% O, 32% K and 20% Sr. Moving the atoms along the vibration at 28i cm⁻¹ would lower the space group to C2."]}, "run_times": {"this_property": ["r²SCAN DFPT Γ-point phonons, permittivity and Born charges with their ground state (34 atoms, 24 k-points, further k-points of its own for the field's response): 2.9 min on 16 vCPUs (Intel Xeon)."]}}